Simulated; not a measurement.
{"formula": "BaIr3Ge2", "space_group": "P6/mmm", "property": "Bader charges", "method": {"name": "r²SCAN, with Bader's analysis of the density", "program": "our DFT code", "known_error": "In our tests on over 100 crystals, our DFT code's and VASP's mean charges of an element differed by 0.01 e in the median, and by about 0.3 e at most, in perchlorates, where our DFT code's match a calculation with all the electrons."}, "notes": ["A Bader charge is not an oxidation state: in a salt it's usually smaller, and in an alloy it also counts how the atoms share the space.", "Our own script averages the atoms' charges, and gives any maximum of the density on a bond between two like atoms of a non-metal or metalloid to those atoms.", "Electrons between the atoms, as in an electride, count as an atom's unless the density has a maximum there.", "The values leave out spin–orbit coupling."], "values": {"mean_charges_e": {"Ba": 1.3, "Ir": -0.7, "Ge": 0.4}, "mean_basin_volumes_Å3": {"Ba": 22.3, "Ir": 20.5, "Ge": 13.3}}, "structure": {"cell": {"a": 5.829, "c": 3.75}, "sites": [["Ba", "1a", 0, 0, 0], ["Ir", "3g", 0.5, 0, 0.5], ["Ge", "2c", "1/3", "2/3", 0]], "relaxed_in": "r²SCAN", "starting_structure": "a calculated one from the Alexandria database"}, "ground_state": {"method": "r²SCAN", "program": "our DFT code", "energy_above_hull_meV_per_atom": 90, "magnetic_order": "none"}, "run_times": {"this_property": ["Our DFT code, r²SCAN single point with Bader charges (6 atoms, 1,053 k-points): 26 s on 4 vCPUs (Intel Xeon)."]}}